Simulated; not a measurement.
{"series": "Capture at the levels of Fe_Ga–S_O in β-Ga₂O₃", "what_changes": "the charge", "about": "These values are gathered from the members' own records, and the series may have further members that aren't given here. A pair of members is compared in the methods that have both. The methods disagree on it if two put it in opposite orders, each by more than any stated margin, and it's otherwise too close to tell if one is within that margin. Signs are counted likewise. A percentage is null where the mean size is within the margin. Agreement between methods doesn't show that they're right.", "quantities": [{"quantity": "the level above the valence band, in eV", "methods_and_checks": ["DFT, in supercells of 120 to 224 sites, with the screened hybrid HSE06, r²SCAN with 1/ε∞ of exact exchange (DD-r²SCAN), the middle-range hybrid HISS and plain r²SCAN. Each has its own band edges and its own curves, along the line between the two charges' minima. A small v is a vacancy. HSE06's levels passed their lab check, missing 55 measured ones, mostly in Si, Ge and GaN, by 0.13 eV on average (10% of the gap), while HISS's and r²SCAN's failed it. HSE06's differences within a host missed by 0.14 eV, nearly their own mean size, its only three in oxides were about 0.4 eV too shallow, and no gate oxide or silicon nitride was checked."], "members": [{"member": "(+3/+2)", "note": "It lies on site 1 of O's 3 kinds (3 Ga at a mean 1.91 Å in the crystal) and site 2 of Ga's 2 kinds (6 O at a mean 2.00 Å in the crystal). +3 is never the stable charge. Its own record has further notes.", "HSE06": 0.77, "DD-r²SCAN": 1.32, "HISS": 1.2, "r²SCAN": 0.29}, {"member": "(+1/0)", "note": "It lies on site 1 of O's 3 kinds (3 Ga at a mean 1.91 Å in the crystal) and site 2 of Ga's 2 kinds (6 O at a mean 2.00 Å in the crystal). +1 is never the stable charge. Its own record has further notes.", "HSE06": 1.38, "DD-r²SCAN": 1.92, "HISS": 1.81, "r²SCAN": 1.01}, {"member": "(0/-1)", "note": "It lies on site 1 of O's 3 kinds (3 Ga at a mean 1.91 Å in the crystal) and site 2 of Ga's 2 kinds (6 O at a mean 2.00 Å in the crystal).", "HSE06": 3.58, "DD-r²SCAN": 4.38, "HISS": 3.92, "r²SCAN": 2.99}], "agreement": {"margin": 0.03, "all methods": {"on_each_member's_sign": {"disagree": 0}, "on_each_pair's_order": {"disagree": 0}}, "DD-r²SCAN against HSE06": {"on_each_member's_sign": {"disagree": 0}, "on_each_pair's_order": {"disagree": 0}, "mean_difference": 0.63, "mean_absolute_difference_as_percent_of_the_mean_size": 33.0, "mean_absolute_difference_in_changes_between_members_as_percent_of_their_mean_size": 9.3}, "HISS against HSE06": {"on_each_member's_sign": {"disagree": 0}, "on_each_pair's_order": {"disagree": 0}, "mean_difference": 0.4, "mean_absolute_difference_as_percent_of_the_mean_size": 20.9, "mean_absolute_difference_in_changes_between_members_as_percent_of_their_mean_size": 3.2}, "r²SCAN against HSE06": {"on_each_member's_sign": {"disagree": 0}, "on_each_pair's_order": {"disagree": 0}, "mean_difference": -0.48, "mean_absolute_difference_as_percent_of_the_mean_size": 25.1, "mean_absolute_difference_in_changes_between_members_as_percent_of_their_mean_size": 7.8}}}, {"quantity": "the mean of the two charges' relaxation energies, in eV", "methods_and_checks": ["DFT, in supercells of 120 to 224 sites, with the screened hybrid HSE06, r²SCAN with 1/ε∞ of exact exchange (DD-r²SCAN), the middle-range hybrid HISS and plain r²SCAN. Each has its own band edges and its own curves, along the line between the two charges' minima. A small v is a vacancy. These missed their lab check: 20 in HSE06, mostly in GaN, were too large by 0.17 eV on average (53% of their mean), as an offset and not a factor, though changes within a host were good to 28%."], "members": [{"member": "(+3/+2)", "note": "It lies on site 1 of O's 3 kinds (3 Ga at a mean 1.91 Å in the crystal) and site 2 of Ga's 2 kinds (6 O at a mean 2.00 Å in the crystal). +3 is never the stable charge. Its own record has further notes.", "HSE06": 0.93, "DD-r²SCAN": 1.05, "HISS": 1.08, "r²SCAN": 0.74}, {"member": "(+1/0)", "note": "It lies on site 1 of O's 3 kinds (3 Ga at a mean 1.91 Å in the crystal) and site 2 of Ga's 2 kinds (6 O at a mean 2.00 Å in the crystal). +1 is never the stable charge. Its own record has further notes.", "HSE06": 0.8, "DD-r²SCAN": 0.93, "HISS": 0.94, "r²SCAN": 0.72}, {"member": "(0/-1)", "note": "It lies on site 1 of O's 3 kinds (3 Ga at a mean 1.91 Å in the crystal) and site 2 of Ga's 2 kinds (6 O at a mean 2.00 Å in the crystal). r²SCAN's rests on an extended curve.", "HSE06": 0.81, "DD-r²SCAN": 0.87, "HISS": 0.89, "r²SCAN": 0.67}], "agreement": {"margin": 0.03, "all methods": {"on_each_member's_sign": {"disagree": 0}, "on_each_pair's_order": {"disagree": 0}}, "DD-r²SCAN against HSE06": {"on_each_member's_sign": {"disagree": 0}, "on_each_pair's_order": {"disagree": 0}, "mean_difference": 0.103, "mean_absolute_difference_as_percent_of_the_mean_size": 12.2, "mean_absolute_difference_in_changes_between_members_as_percent_of_their_mean_size": 53.8}, "HISS against HSE06": {"on_each_member's_sign": {"disagree": 0}, "on_each_pair's_order": {"disagree": 0}, "mean_difference": 0.123, "mean_absolute_difference_as_percent_of_the_mean_size": 14.6, "mean_absolute_difference_in_changes_between_members_as_percent_of_their_mean_size": 53.8}, "r²SCAN against HSE06": {"on_each_member's_sign": {"disagree": 0}, "on_each_pair's_order": {"disagree": 0}, "mean_difference": -0.137, "mean_absolute_difference_as_percent_of_the_mean_size": 16.1, "mean_absolute_difference_in_changes_between_members_as_percent_of_their_mean_size": 84.6}}}, {"quantity": "the classical barrier to capturing an electron, in eV, where the level is in the gap and the curves give one under 2.5", "methods_and_checks": ["DFT, in supercells of 120 to 224 sites, with the screened hybrid HSE06, r²SCAN with 1/ε∞ of exact exchange (DD-r²SCAN), the middle-range hybrid HISS and plain r²SCAN. Each has its own band edges and its own curves, along the line between the two charges' minima. A small v is a vacancy. These missed their lab check: half of 16 in HSE06 were 0.12 to 2.3 eV where the measured activation energy is under 0.09, so a high one doesn't show that the real capture is slow."], "members": [{"member": "(+3/+2)", "note": "It lies on site 1 of O's 3 kinds (3 Ga at a mean 1.91 Å in the crystal) and site 2 of Ga's 2 kinds (6 O at a mean 2.00 Å in the crystal). +3 is never the stable charge. Its own record has further notes."}, {"member": "(+1/0)", "note": "It lies on site 1 of O's 3 kinds (3 Ga at a mean 1.91 Å in the crystal) and site 2 of Ga's 2 kinds (6 O at a mean 2.00 Å in the crystal). +1 is never the stable charge. Its own record has further notes."}, {"member": "(0/-1)", "note": "It lies on site 1 of O's 3 kinds (3 Ga at a mean 1.91 Å in the crystal) and site 2 of Ga's 2 kinds (6 O at a mean 2.00 Å in the crystal).", "HSE06": 0.01, "DD-r²SCAN": 0.03}]}, {"quantity": "the classical barrier to capturing a hole, in eV, where the level is in the gap and the curves give one under 2.5", "methods_and_checks": ["DFT, in supercells of 120 to 224 sites, with the screened hybrid HSE06, r²SCAN with 1/ε∞ of exact exchange (DD-r²SCAN), the middle-range hybrid HISS and plain r²SCAN. Each has its own band edges and its own curves, along the line between the two charges' minima. A small v is a vacancy. These missed their lab check: half of 16 in HSE06 were 0.12 to 2.3 eV where the measured activation energy is under 0.09, so a high one doesn't show that the real capture is slow."], "members": [{"member": "(+3/+2)", "note": "It lies on site 1 of O's 3 kinds (3 Ga at a mean 1.91 Å in the crystal) and site 2 of Ga's 2 kinds (6 O at a mean 2.00 Å in the crystal). +3 is never the stable charge. Its own record has further notes.", "HSE06": 0.0, "DD-r²SCAN": 0.03, "HISS": 0.01, "r²SCAN": 0.07}, {"member": "(+1/0)", "note": "It lies on site 1 of O's 3 kinds (3 Ga at a mean 1.91 Å in the crystal) and site 2 of Ga's 2 kinds (6 O at a mean 2.00 Å in the crystal). +1 is never the stable charge. Its own record has further notes.", "r²SCAN": 0.04}, {"member": "(0/-1)", "note": "It lies on site 1 of O's 3 kinds (3 Ga at a mean 1.91 Å in the crystal) and site 2 of Ga's 2 kinds (6 O at a mean 2.00 Å in the crystal)."}]}]}